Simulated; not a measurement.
{"formula": "Sc5Cu2", "space_group": "C2/c", "property": "optical response and colour of a metal", "method": {"name": "r²SCAN", "program": "dft", "known_error": "In our tests on 21 metals, its reflectance near 633 nm missed the measured one by 4 percentage points in the median, but by 19 to 28 in copper, TiN and AuAl₂, and in an earlier test by 38 in VN."}, "notes": ["The spectrum is that of independent particles, without local fields or spin–orbit coupling. The free electrons' damping isn't calculated, but taken as 0.1 eV. The transitions between bands are smeared by 0.1 eV, and their lifetimes, which would smooth peaks and dips, are left out.", "A reflectance is a flat surface's at normal incidence, and the colour is that of its mirror reflection in daylight. They and ε are means over polarisations. The film is free-standing and has that mean ε, and the sunlight is AM1.5G. The sphere is far smaller than the wavelength, and a value for a range is a mean over photon energy.", "r²SCAN puts the filled d bands of Cu too high, so any transitions from them begin too low, in a true metal by some tenths of an eV.", "The lowest plasmon is taken as the first energy at which ε₁ rises through zero with an ε₂ under 2, or under 5 if that zero is sharp. The strongest peak of energy loss can lie far higher. Over 8 eV ε₁ often grazes zero, so the plasmon can be many eV wide, and another zero could have counted. Its energy hasn't been tested against measurement."], "structure": {"cell": {"a": 15.011, "b": 6.188, "c": 6.237, "beta": 94.01}, "sites": [["Sc", "4e", 0, 0.0371, 0.25], ["Sc", "8f", 0.094, 0.3723, 0.9581], ["Sc", "8f", 0.2226, 0.0447, 0.2883], ["Cu", "8f", 0.1106, 0.2243, 0.5384]], "relaxed_in": "r²SCAN", "starting_structure": "a calculated one from the Alexandria database"}, "values": {"unscreened_plasma_energy_of_free_electrons_eV": 1.5, "least_unscreened_plasma_energy_over_polarisations_eV": 1.1, "polarisation_of_plasmon_and_onset": "in the direction in which the crystal conducts best", "lowest_plasmon_eV": 12.86, "interband_onset_eV": null, "reflectance_percent": {"450 nm": 46, "550 nm": 54, "633 nm": 55, "650 nm": 56}, "permittivity_at_633_nm": {"ε1": -2.0, "ε2": 18}, "interband_ε2": {"0.5 eV": 40, "0.75 eV": 36, "1 eV": 35, "1.25 eV": 31, "1.5 eV": 25, "2 eV": 18, "3 eV": 10, "5 eV": 5.5}, "plasmonic_quality_−ε1/ε2_at_633_nm": 0.11, "colour_CIELAB": {"L*": 78, "a*": -2, "b*": 7, "C*": 7}, "sunlight_absorbed_by_an_opaque_piece_percent": 45, "daylight_through_a_10_nm_film_percent": 27, "width_of_hyperbolic_range_eV": 0.0, "absorption_of_a_small_sphere_in_water_um2_per_um3": {"400 to 700 nm": 20, "700 to 1350 nm": 5.1}, "mean_interband_ε2_from_800_to_2500_nm": 33}, "ground_state": {"method": "r²SCAN", "program": "dft", "energy_above_hull_meV_per_atom": 42, "magnetic_order": "none"}, "notes_on_the_results": {"notes": ["The free electrons' plasma energy is 1.50 eV (2.0 at 3° from c, 1.3 along b and 1.1 nearly perpendicular to the bc plane). The plasmon is given for light polarised in the direction in which the crystal conducts best. That polarisation's ε₁ first rises through zero at 0.61 eV, but with an ε₂ of 36 that is too damped to count as a plasmon. The lowest zero that is sharp, or has little loss, is the plasmon at 12.86 eV.", "For light polarised in the direction in which the crystal conducts best, the ε₂ of the transitions between bands is already over 1 at 0.3 eV, the lowest energy that is looked at, so no onset is given. A clear window, in which it stays under 1 just above the plasmon, is looked for only where the plasmon lies under 5 eV.", "The absorption of a small sphere of it in water has no strong, clear peak between 0.5 and 5 eV, but rises to 86 μm² per μm³ by 5 eV. The sphere's plasmon needs ε₁ near −3.5 and a small ε₂.", "From 1.30 eV to 1.96 eV, ε₁ is negative for one polarisation and positive for another, and that is the widest of several such stretches. But to count as hyperbolic it has to be larger in size than ε₂ in both, and no such range is 0.05 eV wide. Within that stretch it comes nearest at 1.65 eV, where ε is −4.0 + 23i at 18° from a and 4.3 + 25i at 14° from c."]}, "run_times": {"this_property": ["r²SCAN single point with independent-particle optics (14 atoms, 216 k-points, 108-point k-mesh for the optics, 227 bands, k·p interpolation between the k-points): 55 s on 16 vCPUs (AMD EPYC)."]}}